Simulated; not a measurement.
{"formula": "Y3CSb", "space_group": "P4/mbm", "property": "optical response and colour of a metal", "method": {"name": "r²SCAN", "program": "dft", "known_error": "In our tests on 21 metals, its reflectance near 633 nm missed the measured one by 4 percentage points in the median, but by 19 to 28 in copper, TiN and AuAl₂, and in an earlier test by 38 in VN."}, "notes": ["The spectrum is that of independent particles, without local fields or spin–orbit coupling. The free electrons' damping isn't calculated, but taken as 0.1 eV. The transitions between bands are smeared by 0.1 eV, and their lifetimes, which would smooth peaks and dips, are left out.", "A reflectance is a flat surface's at normal incidence, and the colour is that of its mirror reflection in daylight. They and ε are means over polarisations. The film is free-standing and has that mean ε, and the sunlight is AM1.5G. The sphere is far smaller than the wavelength, and a value for a range is a mean over photon energy. The dip is the lowest clear local minimum from 390 to 750 nm, and its place is only rough.", "The lowest plasmon is taken as the first energy at which ε₁ rises through zero with an ε₂ under 2, or under 5 if that zero is sharp. The strongest peak of energy loss can lie far higher. Over 8 eV ε₁ often grazes zero, so the plasmon can be many eV wide, and another zero could have counted. Its energy hasn't been tested against measurement."], "caution": "The crystal's structure or ground state is in some doubt; see the notes after the results.", "structure": {"cell": {"a": 6.855, "c": 4.926}, "sites": [["Y", "2a", 0, 0, 0], ["Y", "4h", 0.213, 0.713, 0.5], ["C", "2b", 0, 0, 0.5], ["Sb", "2d", 0, 0.5, 0]], "relaxed_in": "r²SCAN", "starting_structure": "a calculated one from the Alexandria database"}, "values": {"unscreened_plasma_energy_of_free_electrons_eV": 3.35, "least_unscreened_plasma_energy_over_polarisations_eV": 3.15, "polarisation_of_plasmon_and_onset": "along c", "lowest_plasmon_eV": 14.79, "interband_onset_eV": null, "reflectance_percent": {"450 nm": 31, "550 nm": 33, "633 nm": 38, "650 nm": 40}, "permittivity_at_633_nm": {"ε1": 1.0, "ε2": 9.0}, "dip_in_reflectance": {"wavelength_nm": 480, "reflectance_percent": 30}, "interband_ε2": {"0.5 eV": 18, "0.75 eV": 17, "1 eV": 29, "1.25 eV": 21, "1.5 eV": 15, "2 eV": 8.8, "3 eV": 9.3, "5 eV": 7.1}, "colour_CIELAB": {"L*": 65, "a*": 5, "b*": 4, "C*": 6}, "sunlight_absorbed_by_an_opaque_piece_percent": 54, "daylight_through_a_10_nm_film_percent": 47, "width_of_hyperbolic_range_eV": 0.0, "absorption_of_a_small_sphere_in_water_um2_per_um3": {"400 to 700 nm": 18, "700 to 1350 nm": 8.5}, "mean_interband_ε2_from_800_to_2500_nm": 21}, "ground_state": {"method": "r²SCAN", "program": "dft", "energy_above_hull_meV_per_atom": 46, "magnetic_order": "none"}, "notes_on_the_results": {"notes": ["The free electrons' plasma energy is 3.35 eV (3.1 across c and 3.7 along c). The plasmon is given for light polarised along c, where the crystal conducts best. That polarisation's ε₁ first rises through zero at 0.78 eV, but with an ε₂ of 14 that is too damped to count as a plasmon. The lowest zero that is sharp, or has little loss, is the plasmon at 14.79 eV.", "Up to 8 eV, the mean ε₂ of the transitions between bands has local peaks of 29 at 1.0 eV and 16 at 4.1 eV. For light polarised along c, the ε₂ of the transitions between bands is already over 1 at 0.3 eV, the lowest energy that is looked at, so no onset is given. A clear window, in which it stays under 1 just above the plasmon, is looked for only where the plasmon lies under 5 eV.", "Between 0.5 and 5 eV, a small sphere of it in water absorbs with its most prominent peak at 2.16 eV, where its cross-section for each volume is 20 μm² per μm³ and ε is 1.4 + 7.8i for the polarisation that absorbs most. By 5 eV that cross-section has risen further, to 72. The sphere's plasmon needs ε₁ near −3.5 and a small ε₂.", "From 0.99 eV to 1.56 eV, ε₁ is negative for one polarisation and positive for another, and that is the widest of several such stretches. But to count as hyperbolic it has to be larger in size than ε₂ in both, and no such range is 0.05 eV wide. Within that stretch it comes nearest at 1.28 eV, where ε is −8.2 + 22i across c and 5.0 + 18i along c.", "The remaining notes are on the crystal's structure and ground state.", "The crystal lies 46 meV per atom above another structure of this formula, one from OQMD in space group Cmcm."]}, "run_times": {"this_property": ["r²SCAN single point with independent-particle optics (10 atoms, 250 k-points, 150 bands, k·p interpolation between the k-points): 82 s on 4 vCPUs (AMD EPYC)."]}}